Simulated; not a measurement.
{"formula": "Cs2Cu2Te3", "space_group": "P-1", "property": "band gap", "method": {"name": "HSE06, without phonons or spin–orbit coupling, but for the values that name the coupling", "program": "dft", "known_error": "In our tests on 80 compounds of Cu or Ag, HSE06 missed the measured gap by 0.35 eV on average, and was usually too narrow."}, "notes": ["HSE06's band edges were sought on its k-mesh, at points where the ground state's bands lie at or near their edges, and where its own levels pointed to a narrower gap. So a place that symmetry doesn't fix is usually taken from those bands, and is only rough.", "The change that spin–orbit coupling makes to the gap is from HSE06 made self-consistent with it.", "Coordinates of k are in the reciprocal axes of the conventional cell."], "values": {"band_gap_eV": 1.02, "gap_type": "indirect", "valence_top_at": "near k = (0.16, 0.42, 0.28)", "conduction_bottom_at": "zone-boundary point k = (0.5, 0.5, 0)", "least_direct_gap_eV": 1.31, "least_direct_gap_at": "zone-boundary point k = (0.5, 0.5, 0)", "band_gap_with_spin_orbit_eV": 0.94, "least_direct_gap_with_spin_orbit_eV": 1.19}, "structure": {"cell": {"a": 4.572, "b": 6.619, "c": 7.748, "alpha": 82.43, "beta": 77.94, "gamma": 81.81}, "sites": [["Cs", "2i", 0.4594, 0.7724, 0.359], ["Cu", "2i", 0.293, 0.6225, 0.9542], ["Te", "1a", 0, 0, 0], ["Te", "2i", 0.152, 0.3291, 0.2179]], "relaxed_in": "r²SCAN+rVV10", "starting_structure": "a calculated one from the Alexandria database"}, "ground_state": {"method": "r²SCAN+rVV10", "program": "dft", "energy_above_hull_meV_per_atom": 71, "band_gap_eV": 0.46, "band_gap_with_spin_orbit_eV": 0.41, "magnetic_order": "none"}, "run_times": {"this_property": ["HSE06 single point with band energies, 2 runs (7 atoms): 12 s (18 k-points, bands at 2 k-points) and 40 s (72 k-points, bands at 6 k-points) on 16 vCPUs (Intel Xeon).", "HSE06+SOC single point with band energies (7 atoms, 18 k-points, bands at 2 k-points): 1.8 min on 16 vCPUs (Intel Xeon).", "Together these used 42 vCPU-minutes."]}}